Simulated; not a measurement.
{"series": "Capture at the (+1/0) level of defects on a site of Ti in tetragonal SrTiO₃", "what_changes": "the atom that is put in", "about": "These values are gathered from the members' own records, and the series may have further members that aren't given here. A pair of members is compared in the methods that have both. The methods disagree on it if two put it in opposite orders, each by more than any stated margin, and it's otherwise too close to tell if one is within that margin. Signs are counted likewise. A percentage is null where the mean size is within the margin. Agreement between methods doesn't show that they're right.", "quantities": [{"quantity": "the level above the valence band, in eV", "methods_and_checks": ["DFT, in supercells of 120 to 224 sites, with the screened hybrid HSE06, r²SCAN with 1/ε∞ of exact exchange (DD-r²SCAN), the middle-range hybrid HISS and plain r²SCAN. Each has its own band edges and its own curves, along the line between the two charges' minima. A small v is a vacancy. HSE06's levels passed their lab check, missing 55 measured ones, mostly in Si, Ge and GaN, by 0.13 eV on average (10% of the gap), while HISS's and r²SCAN's failed it. HSE06's differences within a host missed by 0.14 eV, nearly their own mean size, its only three in oxides were about 0.4 eV too shallow, and no gate oxide or silicon nitride was checked."], "members": [{"member": "Al_Ti", "note": "0 is never the stable charge. Its own record has further notes."}, {"member": "V_Ti", "note": "Its own record has further notes.", "HSE06": 1.94, "DD-r²SCAN": 2.08, "HISS": 1.91, "r²SCAN": 1.69}, {"member": "Cr_Ti", "note": "Its own record has further notes.", "HSE06": 0.91, "DD-r²SCAN": 0.98, "r²SCAN": 0.7}, {"member": "Co_Ti", "note": "Its own record has further notes. The search for starts, in HSE06 or r²SCAN, met a state well under its own lowest Co_Ti(+1), at this charge or another, in which the host had rearranged further or another defect had formed. That state wasn't taken as a start.", "HSE06": 0.4, "HISS": 0.46, "r²SCAN": 0.25}, {"member": "Cu_Ti", "note": "Its own record has further notes.", "HSE06": 0.62, "r²SCAN": 0.55}, {"member": "Mo_Ti", "note": "Its own record has further notes.", "HSE06": 2.79, "DD-r²SCAN": 2.91, "HISS": 3.1, "r²SCAN": 2.11}, {"member": "Tc_Ti", "note": "Its own record has further notes.", "HSE06": 1.64, "DD-r²SCAN": 1.72, "HISS": 1.82, "r²SCAN": 1.16}, {"member": "Ru_Ti", "note": "Its own record has further notes.", "HSE06": 1.89, "DD-r²SCAN": 2.16, "HISS": 2.13, "r²SCAN": 1.46}, {"member": "Rh_Ti", "note": "Its own record has further notes.", "HSE06": 0.95, "DD-r²SCAN": 1.16, "r²SCAN": 0.59}, {"member": "Ag_Ti", "note": "0 is never the stable charge. Its own record has further notes. The search for starts, in HSE06 or r²SCAN, met a state well under its own lowest Ag_Ti(+1), at this charge or another, in which the host had rearranged further or another defect had formed. That state wasn't taken as a start.", "HSE06": 0.95, "HISS": 1.21, "r²SCAN": 0.57}, {"member": "Cd_Ti", "note": "Its own record has further notes. It's outside the gap in r²SCAN.", "HSE06": 0.49, "r²SCAN": -0.01}, {"member": "Re_Ti", "note": "Its own record has further notes.", "HSE06": 2.47, "DD-r²SCAN": 2.6, "HISS": 2.84, "r²SCAN": 1.85}, {"member": "Os_Ti", "note": "Its own record has further notes.", "HSE06": 2.6, "DD-r²SCAN": 2.83, "HISS": 3.02, "r²SCAN": 1.93}, {"member": "Ir_Ti", "note": "Its own record has further notes.", "HSE06": 1.64, "DD-r²SCAN": 1.85, "HISS": 1.97, "r²SCAN": 1.12}, {"member": "Pt_Ti", "note": "Its own record has further notes.", "HISS": 0.81}, {"member": "Au_Ti", "note": "0 is never the stable charge. Its own record has further notes.", "HSE06": 1.94, "DD-r²SCAN": 2.12, "HISS": 2.34, "r²SCAN": 1.43}]}, {"quantity": "the mean of the two charges' relaxation energies, in eV", "methods_and_checks": ["DFT, in supercells of 120 to 224 sites, with the screened hybrid HSE06, r²SCAN with 1/ε∞ of exact exchange (DD-r²SCAN), the middle-range hybrid HISS and plain r²SCAN. Each has its own band edges and its own curves, along the line between the two charges' minima. A small v is a vacancy. These missed their lab check: 20 in HSE06, mostly in GaN, were too large by 0.17 eV on average (53% of their mean), as an offset and not a factor, though changes within a host were good to 28%."], "members": [{"member": "Al_Ti", "note": "0 is never the stable charge. Its own record has further notes. HSE06's, DD-r²SCAN's and HISS's rest on an extended curve."}, {"member": "V_Ti", "note": "Its own record has further notes.", "HSE06": 1.16, "DD-r²SCAN": 1.15, "HISS": 1.3, "r²SCAN": 0.9}, {"member": "Cr_Ti", "note": "Its own record has further notes.", "HSE06": 1.16, "DD-r²SCAN": 1.15, "HISS": 1.3, "r²SCAN": 0.93}, {"member": "Co_Ti", "note": "Its own record has further notes. r²SCAN's rests on an extended curve.", "HSE06": 0.85, "DD-r²SCAN": 0.85, "HISS": 0.92, "r²SCAN": 0.75}, {"member": "Cu_Ti", "note": "Its own record has further notes.", "HSE06": 1.26, "DD-r²SCAN": 1.25, "HISS": 1.44, "r²SCAN": 0.96}, {"member": "Mo_Ti", "note": "Its own record has further notes. r²SCAN's rests on an extended curve.", "DD-r²SCAN": 0.9, "HISS": 1.08, "r²SCAN": 0.59}, {"member": "Tc_Ti", "note": "Its own record has further notes.", "HSE06": 0.95, "DD-r²SCAN": 0.96, "HISS": 1.07}, {"member": "Ru_Ti", "note": "Its own record has further notes.", "HISS": 0.99, "r²SCAN": 0.73}, {"member": "Rh_Ti", "note": "Its own record has further notes.", "HSE06": 0.86, "DD-r²SCAN": 0.87, "HISS": 0.97, "r²SCAN": 0.71}, {"member": "Ag_Ti", "note": "0 is never the stable charge. Its own record has further notes.", "HSE06": 1.07, "DD-r²SCAN": 1.06, "HISS": 1.21, "r²SCAN": 0.87}, {"member": "Cd_Ti", "note": "Its own record has further notes. HSE06's, DD-r²SCAN's, HISS's and r²SCAN's rest on an extended curve.", "HSE06": 1.42, "DD-r²SCAN": 1.43, "HISS": 1.55}, {"member": "Re_Ti", "note": "Its own record has further notes.", "DD-r²SCAN": 0.9, "HISS": 1.04, "r²SCAN": 0.67}, {"member": "Os_Ti", "note": "Its own record has further notes.", "HISS": 0.96, "r²SCAN": 0.63}, {"member": "Ir_Ti", "note": "Its own record has further notes.", "HISS": 0.98, "r²SCAN": 0.73}, {"member": "Pt_Ti", "note": "Its own record has further notes. r²SCAN's rests on an extended curve.", "HSE06": 0.81, "DD-r²SCAN": 0.81, "HISS": 0.91, "r²SCAN": 0.67}, {"member": "Au_Ti", "note": "0 is never the stable charge. Its own record has further notes.", "HSE06": 1.36, "DD-r²SCAN": 1.36, "HISS": 1.52}]}, {"quantity": "the classical barrier to capturing an electron, in eV, where the level is in the gap and the curves give one under 2.5", "methods_and_checks": ["DFT, in supercells of 120 to 224 sites, with the screened hybrid HSE06, r²SCAN with 1/ε∞ of exact exchange (DD-r²SCAN), the middle-range hybrid HISS and plain r²SCAN. Each has its own band edges and its own curves, along the line between the two charges' minima. A small v is a vacancy. These missed their lab check: half of 16 in HSE06 were 0.12 to 2.3 eV where the measured activation energy is under 0.09, so a high one doesn't show that the real capture is slow."], "members": [{"member": "Al_Ti", "note": "0 is never the stable charge. Its own record has further notes. HSE06's, DD-r²SCAN's and HISS's rest on an extended curve."}, {"member": "V_Ti", "note": "Its own record has further notes. HSE06's, DD-r²SCAN's, HISS's and r²SCAN's rest on an extended curve.", "HSE06": 0.01, "r²SCAN": 0.03}, {"member": "Cr_Ti", "note": "Its own record has further notes."}, {"member": "Co_Ti", "note": "Its own record has further notes. HISS's and r²SCAN's rest on an extended curve."}, {"member": "Cu_Ti", "note": "Its own record has further notes."}, {"member": "Mo_Ti", "note": "Its own record has further notes.", "HSE06": 0.03, "DD-r²SCAN": 0.0, "HISS": 0.0}, {"member": "Tc_Ti", "note": "Its own record has further notes.", "r²SCAN": 0.04}, {"member": "Ru_Ti", "note": "Its own record has further notes. HSE06's, DD-r²SCAN's, HISS's and r²SCAN's rest on an extended curve.", "HSE06": 0.09, "r²SCAN": 0.01}, {"member": "Rh_Ti", "note": "Its own record has further notes. HSE06's, DD-r²SCAN's, HISS's and r²SCAN's rest on an extended curve."}, {"member": "Ag_Ti", "note": "0 is never the stable charge. Its own record has further notes. HSE06's, DD-r²SCAN's, HISS's and r²SCAN's rest on an extended curve."}, {"member": "Cd_Ti", "note": "Its own record has further notes."}, {"member": "Re_Ti", "note": "Its own record has further notes.", "HSE06": 0.0, "DD-r²SCAN": 0.02, "HISS": 0.01, "r²SCAN": 0.02}, {"member": "Os_Ti", "note": "Its own record has further notes. HSE06's, DD-r²SCAN's and HISS's rest on an extended curve.", "HSE06": 0.0, "DD-r²SCAN": 0.0, "HISS": 0.0, "r²SCAN": 0.03}, {"member": "Ir_Ti", "note": "Its own record has further notes. HSE06's, DD-r²SCAN's, HISS's and r²SCAN's rest on an extended curve."}, {"member": "Pt_Ti", "note": "Its own record has further notes."}, {"member": "Au_Ti", "note": "0 is never the stable charge. Its own record has further notes. HSE06's, DD-r²SCAN's, HISS's and r²SCAN's rest on an extended curve.", "HSE06": 0.0, "DD-r²SCAN": 0.01, "HISS": 0.0, "r²SCAN": 0.03}]}, {"quantity": "the classical barrier to capturing a hole, in eV, where the level is in the gap and the curves give one under 2.5", "methods_and_checks": ["DFT, in supercells of 120 to 224 sites, with the screened hybrid HSE06, r²SCAN with 1/ε∞ of exact exchange (DD-r²SCAN), the middle-range hybrid HISS and plain r²SCAN. Each has its own band edges and its own curves, along the line between the two charges' minima. A small v is a vacancy. These missed their lab check: half of 16 in HSE06 were 0.12 to 2.3 eV where the measured activation energy is under 0.09, so a high one doesn't show that the real capture is slow."], "members": [{"member": "Al_Ti", "note": "0 is never the stable charge. Its own record has further notes. HSE06's, DD-r²SCAN's and HISS's rest on an extended curve."}, {"member": "V_Ti", "note": "Its own record has further notes."}, {"member": "Cr_Ti", "note": "Its own record has further notes. HSE06's, DD-r²SCAN's, HISS's and r²SCAN's rest on an extended curve.", "HSE06": 0.01, "DD-r²SCAN": 0.0, "HISS": 0.03, "r²SCAN": 0.01}, {"member": "Co_Ti", "note": "Its own record has further notes.", "DD-r²SCAN": 0.02, "r²SCAN": 0.08}, {"member": "Cu_Ti", "note": "Its own record has further notes.", "DD-r²SCAN": 0.03, "r²SCAN": 0.03}, {"member": "Mo_Ti", "note": "Its own record has further notes. HSE06's, DD-r²SCAN's, HISS's and r²SCAN's rest on an extended curve."}, {"member": "Tc_Ti", "note": "Its own record has further notes. HSE06's, DD-r²SCAN's, HISS's and r²SCAN's rest on an extended curve.", "r²SCAN": 0.04}, {"member": "Ru_Ti", "note": "Its own record has further notes."}, {"member": "Rh_Ti", "note": "Its own record has further notes. HSE06's, DD-r²SCAN's, HISS's and r²SCAN's rest on an extended curve.", "HSE06": 0.0, "DD-r²SCAN": 0.03, "HISS": 0.01, "r²SCAN": 0.0}, {"member": "Ag_Ti", "note": "0 is never the stable charge. Its own record has further notes.", "HSE06": 0.0, "DD-r²SCAN": 0.01, "HISS": 0.0, "r²SCAN": 0.02}, {"member": "Cd_Ti", "note": "Its own record has further notes. HSE06's, DD-r²SCAN's and HISS's rest on an extended curve.", "DD-r²SCAN": 0.08, "HISS": 0.08}, {"member": "Re_Ti", "note": "Its own record has further notes. HSE06's, DD-r²SCAN's, HISS's and r²SCAN's rest on an extended curve."}, {"member": "Os_Ti", "note": "Its own record has further notes."}, {"member": "Ir_Ti", "note": "Its own record has further notes. HSE06's, DD-r²SCAN's, HISS's and r²SCAN's rest on an extended curve.", "r²SCAN": 0.05}, {"member": "Pt_Ti", "note": "Its own record has further notes. HSE06's, DD-r²SCAN's and r²SCAN's rest on an extended curve.", "HSE06": 0.02, "DD-r²SCAN": 0.0, "HISS": 0.0, "r²SCAN": 0.08}, {"member": "Au_Ti", "note": "0 is never the stable charge. Its own record has further notes.", "HSE06": 0.08, "r²SCAN": 0.02}]}]}